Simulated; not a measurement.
{"formula": "Ti5Mn4Au", "space_group": "P4/mmm", "property": "electric field gradients and quadrupole couplings", "method": {"name": "r²SCAN", "program": "dft", "known_error": "These runs use the DFT code's usual PAW data, as the ground state did."}, "notes": ["The gradients are for atoms at rest. Vzz is the tensor's principal value of largest size. A coupling is the size of eQVzz/h, for the isotope's tabulated quadrupole moment Q (Stone, IAEA, INDC(NDS)-0833, 2021). A site's number counts its element's sites in the structure's order.", "Spin–orbit coupling is left out, which can move the gradients at and beside Au. In our tests it moved some heavy elements' by next to nothing, and Bi's in Bi₂Se₃ by over half.", "The gradients are those of the magnetic state, whose order, uneven filling of the orbitals or slight distortion can give a site a gradient or an asymmetry that the structure's symmetry forbids. Where it makes a site's atoms differ, the largest is given. An NQR line leaves out the hyperfine field of that order, which would split it.", "The remaining notes are on the crystal's structure and ground state.", "r²SCAN can give a metal moments that are too large, or that the real one lacks, and can choose the wrong order."], "caution": "The crystal's structure or ground state is in some doubt; see the notes after the results.", "values": {"sites": {"Ti1": {"Vzz_1e21_V_per_m2": 0.89, "asymmetry": 0.0, "isotope": "49Ti", "quadrupole_coupling_size_MHz": 5.32, "highest_NQR_line_MHz": 1.14}, "Ti2": {"Vzz_1e21_V_per_m2": -0.92, "asymmetry": 0.0, "isotope": "49Ti", "quadrupole_coupling_size_MHz": 5.51, "highest_NQR_line_MHz": 1.18}, "Ti3": {"Vzz_1e21_V_per_m2": 1.25, "asymmetry": 0.0, "isotope": "49Ti", "quadrupole_coupling_size_MHz": 7.47, "highest_NQR_line_MHz": 1.6}, "Mn1": {"Vzz_1e21_V_per_m2": -0.35, "asymmetry": 0.0, "isotope": "55Mn", "quadrupole_coupling_size_MHz": 2.78, "highest_NQR_line_MHz": 0.835}, "Mn2": {"Vzz_1e21_V_per_m2": 2.43, "asymmetry": 0.0, "isotope": "55Mn", "quadrupole_coupling_size_MHz": 19.4, "highest_NQR_line_MHz": 5.82}, "Au": {"Vzz_1e21_V_per_m2": -19.1, "asymmetry": 0.0, "Vzz_axis": "along c", "isotope": "197Au", "quadrupole_coupling_size_MHz": 252, "highest_NQR_line_MHz": 126}}}, "structure": {"cell": {"a": 3.022, "c": 15.593}, "sites": [["Ti", "1a", 0, 0, 0], ["Ti", "2g", 0, 0, 0.1983], ["Ti", "2g", 0, 0, 0.3803], ["Mn", "2h", 0.5, 0.5, 0.0966], ["Mn", "2h", 0.5, 0.5, 0.2939], ["Au", "1d", 0.5, 0.5, 0.5]], "relaxed_in": "r²SCAN", "starting_structure": "a calculated one from the Alexandria database"}, "ground_state": {"method": "r²SCAN", "program": "dft", "energy_above_hull_meV_per_atom": null, "magnetic_order": "ferrimagnetic", "kind_of_order_is_decided_in_this_method": false}, "notes_on_the_results": {"notes": ["By Löwdin's projections in the DFT code, Au's d orbitals hold 9.59 electrons, and dxy + dx²−y² − (dxz + dyz)/2 − dz² is +0.02, with z along the axis of Vzz. These counts move charge from anions to cations, so they compare only between sites with like neighbours, and to about 0.03 electron. A positive imbalance makes Vzz more positive, but uneven p orbitals, which aren't counted, often outweigh it.", "The gradient at Au is less sure than the known error says. Those of linear gold(I) were 11 to 38% too small, and those of square-planar gold(III) up to 1.9 mm/s off, most of all where the measured one is near zero.", "At Ti1, Ti2, Ti3, Mn1 and Mn2, a coarser mesh of k-points may change the gradient by up to a quarter, or by 0.04 × 10²¹ V/m² where it is small.", "The remaining notes are on the crystal's structure and ground state.", "The magnetic order is undecided, since the lowest states are too close to rank with confidence.", "We don't give the energy above the hull, which is in doubt."]}, "run_times": {"this_property": ["r²SCAN single point with electric field gradients (10 atoms, 2,888 k-points, spin-polarised): 2.5 min on 16 vCPUs (Intel Xeon).", "r²SCAN single point with electric field gradients on a coarser k-mesh as a check (10 atoms, 1,350 k-points, spin-polarised): 2.1 min on 4 vCPUs (Intel Xeon).", "r²SCAN single point (10 atoms, 676 k-points, spin-polarised): 43 s on 16 vCPUs (AMD EPYC).", "Together these used 60 vCPU-minutes."]}}